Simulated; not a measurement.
{"formula": "LaOCl", "space_group": "P4/nmm", "property": "spin–orbit splittings at the band edges", "method": {"name": "r²SCAN with spin–orbit coupling", "program": "dft", "known_error": "In our tests on 11 semiconductors with no atom heavier than tellurium, r²SCAN's split-off energies were typically 5% under the measured ones (in Carrier and Wei, arXiv:cond-mat/0403409), while its gaps are usually too narrow, and its spin splittings have had only one test against measurement (Sakano et al., arXiv:1205.3005)."}, "notes": ["The bands, and so the gap, were made self-consistent with spin–orbit coupling, with no atom moved.", "The crystal has an inversion, which with time reversal keeps every level twofold, so no band's spins are split.", "The remaining notes are on the crystal's structure and ground state.", "The gap in r²SCAN is typically 20 to 30% too narrow, by our tests."], "values": {"r²SCAN_gap_without_the_coupling_eV": 4.56, "r²SCAN_gap_with_the_coupling_eV": 4.52, "valence_top_at": "Γ", "conduction_bottom_at": "Γ", "valence_spin_splitting_meV": 0, "valence_spin_splitting_coefficient_α_eV_Å": 0, "conduction_spin_splitting_meV": 0, "conduction_spin_splitting_coefficient_α_eV_Å": 0}, "structure": {"origin_choice": 2, "cell": {"a": 4.119, "c": 6.947}, "sites": [["La", "2c", 0.25, 0.25, 0.1744], ["O", "2a", 0.75, 0.25, 0], ["Cl", "2c", 0.25, 0.25, 0.6317]], "relaxed_in": "r²SCAN", "starting_structure": "a measured one from the Crystallography Open Database"}, "ground_state": {"method": "r²SCAN", "program": "dft", "energy_above_hull_meV_per_atom": 0, "magnetic_order": "none"}, "notes_on_the_results": {"notes": ["Without the coupling, neither edge is a threefold level that lies clear of the other bands, so no split-off energy is given."]}, "run_times": {"this_property": ["r²SCAN+SOC single point with band energies (6 atoms, 72 k-points, with a search for the band edges over many further k-points): 7 s on 16 vCPUs (AMD EPYC)."]}}